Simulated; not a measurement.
{"fragment": "CH3O", "formula": "CH3O", "covered_by": "F*, 10 in the cell, or 9.9 a nm²", "face": "Rh(111)", "about": "Part of a network of reactions for the thermal atomic layer deposition of Rh on itself. The slab was cut from the crystal at rev-vdW-DF2's lattice (a = 3.811 Å), and is 6.6 Å thick, with its lowest 50% of atoms held. In rev-vdW-DF2's tests of this slab with Cl, CO and an adatom, a finer k-mesh than the energies' moved an energy of adsorption by up to 0.01 eV (0.6%), a wider cell (where the site was the same) by 0.04 eV (2.1%), and more held layers by 0.06 eV (3.0%), where the percentages are of those energies' mean size. The clean slab has no moment in rev-vdW-DF2, but r²SCAN+rVV10 has a magnetic state that is 3 meV an atom lower, which isn't used.", "method": "Plane-wave PAW DFT in our DFT code. rev-vdW-DF2 made the structures and vibrations, from starts that learned potentials proposed, and r²SCAN+rVV10, optB88-vdW and RPBE are single points on those structures. optB88-vdW is close kin to rev-vdW-DF2, so their agreement shows little. RPBE has no dispersion, so it binds large fragments too weakly, to the slab and to each other. A star marks what is adsorbed. Energies are electronic, with no zero-point energy unless they say so. PET-MAD ran with D3 dispersion. The slab is Rh64, with its lowest 32 atoms held, in a cell of 1.01 nm² by 22.5 Å, with a dipole correction. Its k-mesh is 2×2 shifted for structures and 3×3 shifted for energies, which are extrapolated from a Gaussian smearing of 0.2 eV. Each energy had a search for lower electronic states. rev-vdW-DF2's also tested for a magnet, and the other methods have spin only where it found one. In a bond or a structure the slab's atoms are marked (s) and the layer's (l), and z is from the slab's highest atom under the layer alone. Atoms count as bonded within 1.22 times the sum of their covalent radii plus 0.1 Å, and hollows of different stacking aren't told apart. Wavenumbers are with the slab held still, so by the reduced mass the stretch of a bond to one of its atoms is too low, by up to about half where that atom is much the lighter. The layer is held still too, so the stretch of a heavy atom's bond to one of its light atoms can be several times too low. The layer's copies are spectators, and whatever the equation names is added to them. Every structure has that same count, which stay whole on the slab but are arranged anew, and its energy is taken against the layer alone, as its own search arranged it, which needn't be the lowest way. What is added can squeeze the spectators into the rest of a small cell, which can cost more than on a wide face at this coverage. Only a metal atom that is added, bare or in a complex, may bond to spectators, and not if one of its ligands is their like. Any other bond to one counts as another species, and so as another step. Whether such a layer would form, or last at a process's temperature, isn't tested here.", "the_layer_alone_in_rev-vdW-DF2": {"copies_by_their_bonds": {"F to 2 Rh": 4, "F to 1 Rh": 3, "F to 3 Rh": 3}}, "known_errors": ["Against 9 binding energies of H, O and small molecules on Ru, Rh and Ir, derived from measurements, the mean absolute error was 0.33 eV (29% of the mean size) in rev-vdW-DF2, 0.49 (43%) in r²SCAN+rVV10, 0.33 (29%) in optB88-vdW and 0.29 (25%) in RPBE. In rev-vdW-DF2, all of them were too strong. RPBE's error is mostly that of NH₃ and two alkanes, which it binds too weakly or not at all. In rev-vdW-DF2, 7 differences between them of over 0.2 eV (0.61 on average) were 25% off, and 100% had the right sign. So rev-vdW-DF2 missed our pass mark (0.2 eV and 25%, with differences under 50% off and 85% right in sign). Trends between faces are barely tested. No measured case had a halogen, a precursor or a large ligand, or was on Mo or a compound.", "That check is of clean faces. Among spectators only two values were checked, water's binding among O on Ru and CO's barrier to burning among O on Rh (with 0.44 of a layer, against the measured 0.5), and the mean absolute error was 0.18 eV (20% of the mean size) in rev-vdW-DF2, 0.33 (37%) in r²SCAN+rVV10, 0.18 (21%) in optB88-vdW and 0.27 (30%) in RPBE. These are too few for a pass.", "A lower arrangement may exist. A fragment that is no step's reactant has seldom had such a start.", "Of 161 random states and tops on covered faces, a search twice as long from another seed found one lower by over 0.1 eV for 29 (18%), by 1.12 eV at most, and only a higher one for 25. It found one for 1 of the 2 that had none.", "In 14 random cases with no spin in the narrower cells, VASP's r²SCAN+rVV10 gave the saddles' heights over their two ends within 0.008 eV of this program's on average (1.0% of their mean size), and 0.04 eV at worst."], "search": "The learned potential PET-MAD relaxed 72 starts, and then 32 changes to the lowest. Some were set aside, as it bonded to a spectator (5 starts); it broke up (3 starts); a spectator rose out of contact with the slab (2 starts). Another learned potential relaxed the lowest again. DFT relaxed 5 of the proposed structures.", "reaction": "CH4(g) + H2O(g) → CH3O* + 1.5 H2(g)", "its_energy_eV": {"covered": {"rev-vdW-DF2": 0.66, "r²SCAN+rVV10": 0.6, "optB88-vdW": 0.54, "RPBE": 1.68, "range": "1.14 eV, 131% of their mean size (0.12 eV without RPBE)", "signs": "agree"}, "clean": {"rev-vdW-DF2": 0.84, "r²SCAN+rVV10": 0.79, "optB88-vdW": 0.76, "RPBE": 1.68}}, "rise_from_the_clean_face_eV": {"rev-vdW-DF2": -0.18, "r²SCAN+rVV10": -0.19, "optB88-vdW": -0.22, "RPBE": 0.01, "range": "0.23 eV, 153% of their mean size (0.04 eV without RPBE)", "signs": "too near zero to tell"}, "in_rev-vdW-DF2": {"bonded": "O to 3 Rh", "bonded_on_the_clean_face": "O to 3 Rh", "bonds_to_the_slab_Å": {"O5–Rh(s)": [2.06, 2.06, 2.06]}, "own_bonds_Å": {"C1–H2": 1.1, "C1–H3": 1.1, "C1–H4": 1.1, "C1–O5": 1.46}, "bader_charge_e": -0.19, "bader_charges_e": {"C1": 0.37, "H2": 0.11, "H3": 0.11, "H4": 0.11, "O5": -0.89}, "work_function_eV": {"the_layer_alone": 7.8, "with_it": 7.11}, "wavenumbers_cm-1": "147 157 168 318 396 404 865 1120 1121 1389 1398 1402 2947 3055 3056", "to_the_nearest_spectators_Å": ["H2–F(l) 2.37", "H3–F(l) 2.41", "H4–F(l) 2.44"], "structure_Å": "C1 0.00 0.00 2.76; H2 0.91 -0.51 3.09; H3 -0.91 -0.53 3.08; H4 -0.01 1.06 3.06; O5 0.01 -0.02 1.30; Rh(s) 0.04 -1.66 0.05; Rh(s) -1.41 0.78 0.06; Rh(s) 1.45 0.77 0.05; F(l) 2.68 -1.51 1.88; F(l) -2.77 -1.47 1.86; F(l) -0.01 3.18 1.86"}, "run_times": ["a search for a fragment's layers with the learned potential PET-MAD (88 atoms): 1,709 s on 16 vCPUs (AMD EPYC).", "anneals by molecular dynamics, and relaxations with a learned potential, and not DFT (74 atoms): 104 s on one shared H100.", "relaxations with a learned potential, and not DFT, 2 runs (74 to 79 atoms): 1 s each on one shared H100.", "rev-vdW-DF2 relaxation of a slab in our DFT code, 9 runs (74 to 79 atoms): 43 to 383 s each on 16 vCPUs (AMD EPYC, Intel Xeon).", "rev-vdW-DF2 single point on a slab in our DFT code, with a search for lower electronic states, 3 runs (74 to 79 atoms): 16 to 287 s each on 16 vCPUs (AMD EPYC).", "a search for a fragment's poses with the learned potential PET-MAD (69 atoms): 113 s on 16 vCPUs (AMD EPYC).", "a search for a fragment's poses among spectators with the learned potential PET-MAD (79 atoms): 377 s on 16 vCPUs (Intel Xeon).", "r²SCAN+rVV10 single point on a slab in our DFT code, with a search for lower electronic states, 2 runs (74 to 79 atoms): 117 to 147 s each on 16 vCPUs (AMD EPYC).", "optB88-vdW single point on a slab in our DFT code, with a search for lower electronic states, 2 runs (74 to 79 atoms): 38 to 220 s each on 16 vCPUs (AMD EPYC, Intel Xeon).", "RPBE single point on a slab in our DFT code, with a search for lower electronic states, 2 runs (74 to 79 atoms): 30 to 54 s each on 16 vCPUs (AMD EPYC).", "rev-vdW-DF2 force constants of an adsorbate by finite differences in our DFT code (79 atoms): 364 s on 16 vCPUs (AMD EPYC)."]}